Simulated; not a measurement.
{"formula": "Bi5O7F", "space_group": "C2/m", "property": "refractive index and optical absorption", "method": {"name": "r²SCAN+rVV10 by independent particles, moved to HSE06's gap, without excitons, local fields, phonons or spin–orbit coupling", "program": "dft", "known_error": "In our tests on 54 crystals with direct gaps over 1.2 eV, it missed the refractive index measured below the gap by 3% on average, while Abbe numbers were about a quarter too high, and absorption near the edge was often only half the measured."}, "notes": ["Local fields would lower the index and the absorption most for light polarised perpendicular to its layers. In our tests on four layered semiconductors, that index less the one within the layers was 0.2 to 0.6 too high, so a large birefringence may be half the real one, and a small one many times too small or of the wrong sign. If p, d or f levels of Bi form a band edge, spin–orbit coupling mixes them, which can brighten a weak or forbidden transition, though not one that parity forbids, and can shrink the spread between polarisations.", "The onsets share the error of HSE06's gap. In our tests on 150 semiconductors to which it gave 1 to 4 eV, HSE06 missed the measured gap by 0.3 eV on average, and was up to about 1 eV too narrow in ionic ones.", "The remaining notes are on the crystal's structure and ground state.", "Without spin–orbit coupling, a wide gap in r²SCAN+rVV10 of an oxide of Bi is typically within about 10% of the measured edge of absorption.", "With spin–orbit coupling a gap in r²SCAN+rVV10 is usually too narrow, so it needn't be nearer the real one than the gap without."], "caution": "Some of these results are doubtful; see the notes after them.", "values": {"refractive_index_at_long_wavelengths": 2.27, "electronic_permittivity": 5.13, "refractive_index_at_589_nm": 2.36, "refractive_index_at_589_nm_by_polarisation": {"at 16° from c": 2.33, "at 11° from a": 2.36, "along b": 2.39}, "birefringence_at_long_wavelengths": 0.048, "birefringence_at_589_nm": 0.057, "abbe_number": 17, "onset_of_direct_absorption_at_1_per_μm_eV": 3.53, "onset_above_band_gap_eV": 0.28, "onset_of_direct_absorption_at_10_per_μm_eV": 3.78, "direct_absorption_at_589_nm_per_μm": 0, "efficiency_of_an_ideal_solar_cell_0.5_μm_thick_by_direct_absorption_percent": 1.0}, "structure": {"cell": {"a": 18.695, "b": 4.048, "c": 13.233, "beta": 117.39}, "sites": [["Bi", "4i", 0.0196, 0, 0.2698], ["Bi", "4i", 0.1095, 0, 0.071], ["Bi", "4i", 0.2139, 0, 0.8522], ["Bi", "4i", 0.2902, 0, 0.6444], ["Bi", "4i", 0.3991, 0, 0.4705], ["O", "4i", 0.0669, 0, 0.4501], ["O", "4i", 0.1258, 0, 0.2455], ["O", "4i", 0.1792, 0, 0.6779], ["O", "4i", 0.2308, 0, 0.085], ["O", "4i", 0.2807, 0, 0.4524], ["O", "4i", 0.333, 0, 0.8639], ["O", "4i", 0.4331, 0, 0.6604], ["F", "4i", 0.4646, 0, 0.0937]], "relaxed_in": "r²SCAN+rVV10", "starting_structure": "a calculated one from the Alexandria database"}, "ground_state": {"method": "r²SCAN+rVV10", "program": "dft", "energy_above_hull_meV_per_atom": 72, "magnetic_order": "none"}, "notes_on_the_results": {"notes": ["Every transition is moved up by 0.71 eV, which makes the least direct gap 3.51 eV, as in HSE06. The band gap in HSE06 is 3.24 eV, and without phonons nothing is absorbed between the two.", "The transition across r²SCAN+rVV10's least direct gap, at Γ, is weak: its Kane energy 2|p|²/m is 0.17 eV, as a mean over polarisations. The first transition at that point whose mean Kane energy is 1 eV or more lies 0.16 eV higher.", "Some polarisation reaches 1 per μm at 3.51 eV, and at 3.69 eV all of them do, a spread of 0.18 eV. The first polarisation lies at 39° from a and the last at 12° from c, 89° apart.", "Up to 11 eV, the mean ε₂, smoothed by 0.1 eV, has a peak of 7.0 at 7.3 eV.", "Spin–orbit coupling, which is left out, narrows the least direct gap by 0.16 eV, and may move the onsets by as much.", "The remaining notes are on the crystal's structure and ground state.", "Another structure of this formula, one from the Materials Project in space group Ibca, lies 26 meV per atom below the crystal."]}, "run_times": {"this_property": ["HSE06 single point with band energies (26 atoms, 24 k-points, bands at 3 k-points): 25 s on 16 vCPUs (AMD EPYC).", "r²SCAN+rVV10 single point with independent-particle optics (26 atoms, 48 k-points, 214 bands, k·p interpolation between the k-points): 36 s on 16 vCPUs (AMD EPYC).", "r²SCAN+rVV10 single point with independent-particle optics (26 atoms, 48 k-points, 1 k-point for the optics, 44 empty bands): 16 s on 16 vCPUs (AMD EPYC).", "Together these used 21 vCPU-minutes."]}}